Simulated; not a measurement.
{"formula": "C8H18S2Te", "space_group": "C2/c", "property": "refractive index and optical absorption", "method": {"name": "r²SCAN+rVV10 by independent particles, moved to HSE06's gap, without excitons, local fields, phonons or spin–orbit coupling", "program": "dft", "known_error": "In our tests on three crystals of molecules or rare-gas atoms the refractive index was 6 to 9% too high, partly because their relaxed cells are denser than the measured ones."}, "notes": ["Local fields, which are strong in a molecule or a molecular ion, would lower the index most along its bonds, and can halve the birefringence. If p, d or f levels of Te form a band edge, spin–orbit coupling mixes them, which can brighten a weak or forbidden transition, though not one that parity forbids, and can shrink the spread between polarisations.", "The onsets rest on HSE06's gap, which is too narrow in such crystals, and leave out excitons, which lower a real edge and so take back much of that error, or reverse it. In our two tests, that gap lay 0.3 and 0.4 eV above the measured edge of absorption.", "Coordinates of k are in the reciprocal axes of the conventional cell.", "The remaining notes are on the crystal's structure and ground state.", "In a crystal of molecules, the gap in r²SCAN+rVV10 was typically 35 to 45% narrower than by G₀W₀ in our tests."], "structure": {"cell": {"a": 15.716, "b": 9.98, "c": 8.883, "beta": 123.76}, "sites": [["C", "8f", 0.1247, 0.1559, 0.4872], ["C", "8f", 0.1312, 0.2368, 0.6391], ["C", "8f", 0.1599, 0.1467, 0.7987], ["C", "8f", 0.2063, 0.3518, 0.6961], ["H", "8f", 0.0705, 0.073, 0.4444], ["H", "8f", 0.1023, 0.2184, 0.3696], ["H", "8f", 0.1092, 0.06, 0.7552], ["H", "8f", 0.1559, 0.2002, 0.9015], ["H", "8f", 0.2001, 0.1135, 0.5372], ["H", "8f", 0.1871, 0.4132, 0.5798], ["H", "8f", 0.2066, 0.4155, 0.7963], ["H", "8f", 0.2385, 0.1112, 0.8606], ["H", "8f", 0.2163, 0.1879, 0.2427], ["Te", "4e", 0, 0.55, 0.25], ["S", "8f", 0.0024, 0.2999, 0.9644]], "relaxed_in": "r²SCAN+rVV10", "starting_structure": "a measured one from the Crystallography Open Database"}, "values": {"refractive_index_at_long_wavelengths": 1.85, "electronic_permittivity": 3.41, "refractive_index_at_589_nm": 1.91, "refractive_index_at_589_nm_by_polarisation": {"nearly perpendicular to the bc plane": 1.76, "along b": 1.89, "at 6° from c": 2.06}, "birefringence_at_long_wavelengths": 0.236, "birefringence_at_589_nm": 0.298, "abbe_number": 19, "onset_of_direct_absorption_at_1_per_μm_eV": 4.07, "onset_above_band_gap_eV": 0.4, "onset_of_direct_absorption_at_10_per_μm_eV": 4.33, "direct_absorption_at_589_nm_per_μm": 0, "efficiency_of_an_ideal_solar_cell_0.5_μm_thick_by_direct_absorption_percent": 0.2}, "ground_state": {"method": "r²SCAN+rVV10", "program": "dft", "energy_above_hull_meV_per_atom": 34, "magnetic_order": "none"}, "notes_on_the_results": {"notes": ["Every transition is moved up by 0.73 eV, which makes the least direct gap 3.68 eV, as in HSE06. That is also its band gap, to within 0.02 eV.", "The transition across r²SCAN+rVV10's least direct gap, at the zone-boundary point k = (1, 0, 0), is forbidden or nearly so: its Kane energy 2|p|²/m is under 0.01 eV. The first transition at that point whose mean Kane energy is 1 eV or more lies 0.69 eV higher.", "Direct absorption that is under 1 per μm, but can still matter in a thick piece, begins at the least direct gap of 3.68 eV.", "Some polarisation reaches 1 per μm at 3.98 eV, and at 4.57 eV all of them do, a spread of 0.59 eV. The first polarisation lies along b and the last perpendicular to the bc plane, 90° apart.", "Up to 11 eV, the mean ε₂, smoothed by 0.1 eV, has 5 peaks, of which the lowest in energy and the most prominent are 4.0 at 4.5 eV, 2.6 at 6.5 eV, 3.1 at 7.3 eV and 2.9 at 8.6 eV.", "The remaining notes are on the crystal's structure and ground state.", "Its volume ends 6% smaller than in the measured structure from which it began. The calculation leaves out thermal and zero-point expansion."]}, "run_times": {"this_property": ["HSE06 single point with band energies (58 atoms, 3×3×3 k-mesh, bands at 5 k-points): 31 s on 32 vCPUs (Intel Xeon).", "r²SCAN+rVV10 single point with independent-particle optics (58 atoms, 36 k-points, 218 bands, k·p interpolation between the k-points): 26 s on 16 vCPUs (AMD EPYC).", "r²SCAN+rVV10 single point with independent-particle optics (58 atoms, 36 k-points, 1 k-point for the optics, 82 empty bands): 39 s on 16 vCPUs (Intel Xeon).", "Together these used 34 vCPU-minutes."]}}